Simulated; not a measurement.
{"formula": "NiAlF5", "space_group": "Immm", "property": "dielectric response", "method": {"name": "r²SCAN+U (U = 2.4 eV on Ni) finite displacements for the vibrations and the Born charges, by forces and Berry phases, and HSE06 perturbation theory for the electronic permittivity, at 0 K, in its magnetic order and averaged over that order's domains", "program": "dft", "known_error": "In our tests of this method on magnetic insulators in which HSE06 gave a value, most of them with a U, the electronic permittivity was typically 5% from the measured one (12 crystals, whose mean errors reached 10%), and the static one typically 7% (15, many measured at room temperature, whose mean errors reached 21%)."}, "notes": ["Perturbation theory here doesn't take r²SCAN with spin, so the electronic permittivity is HSE06's, on the same structure.", "The indices and the reflectance, at normal incidence, hold well below the gap and above the vibrations, and the polarisability is by Clausius and Mossotti's relation. A single permittivity is a mean over directions, and the single index and the reflectance follow from the mean electronic permittivity. The principal indices are listed lowest first, and the birefringence is their spread.", "Tensors have x along a and y in the plane of a and b, and a Born tensor is that of the atom at its site's listed position, with a row for each direction of the field. An element's sites are numbered in the structure's order.", "The listed frequencies are harmonic, at Γ and transverse, with each degenerate set given once. Stability away from Γ wasn't calculated.", "The remaining notes are on the crystal's structure and ground state.", "In our tests on five chlorides and bromides, the gap in r²SCAN with a U was up to 1.5 eV too narrow. We have tested no fluoride, whose gap may be several eV too narrow.", "r²SCAN+U can choose the wrong magnetic order, or give one to a crystal that really has none."], "caution": "Some of these results are doubtful; see the notes after them.", "values": {"static_permittivity": 6.36, "electronic_permittivity": 2.09, "ionic_permittivity": 4.27, "refractive_index": 1.45, "principal_refractive_indices": [1.431, 1.441, 1.465], "birefringence": 0.035, "reflectance_below_the_gap": 0.033, "electronic_polarisability_Å3_per_formula_unit": 5.05, "static_permittivity_tensor": [[7.87, 0, 0], [0, 6.94, 0], [0, 0, 4.28]], "electronic_permittivity_tensor": [[2.15, 0, 0], [0, 2.05, 0], [0, 0, 2.08]], "born_charges_e": [{"site": "Ni", "mean": 2.16, "tensor": [[2.46, 0, 0], [0, 1.81, 0], [0, 0, 2.22]]}, {"site": "Al", "mean": 3.05, "tensor": [[2.91, 0, 0], [0, 3.1, 0], [0, 0, 3.15]]}, {"site": "F1", "mean": -1.06, "tensor": [[-1.6, 0, 0], [0, -0.85, 0], [0, 0, -0.72]]}, {"site": "F2", "mean": -1.06, "tensor": [[-1.21, 0, 0], [0, -1.35, 0], [0, 0, -0.63]]}, {"site": "F3", "mean": -1.02, "tensor": [[-0.67, 0, 0], [0, -0.68, 0], [0, 0, -1.7]]}], "infrared_active_frequencies_cm-1": [135, 175, 195, 243, 256, 297, 345, 392, 453, 524, 653, 795], "permittivity_that_each_adds": [1.25, 0.94, 0.3, 0.01, 0.01, 0.38, 0.54, 0.04, 0.04, 0.35, 0.3, 0.11], "other_optical_frequencies_cm-1": [15, 217, 267, 316, 463, 628], "highest_polar_longitudinal_frequency_cm-1": 865}, "structure": {"cell": {"a": 3.498, "b": 6.135, "c": 7.398}, "sites": [["Ni", "2a", 0, 0, 0], ["Al", "2c", 0.5, 0.5, 0], ["F", "2d", 0.5, 0, 0.5], ["F", "4h", 0, 0.2984, 0.5], ["F", "4i", 0, 0, 0.259]], "relaxed_in": "r²SCAN+U (U = 2.4 eV on Ni)", "starting_structure": "a calculated one from the Materials Project"}, "ground_state": {"method": "r²SCAN+U", "program": "dft", "energy_above_hull_meV_per_atom": 67, "magnetic_order": "antiferromagnetic"}, "notes_on_the_results": {"notes": ["Of the 4.27 that the ions add to the mean permittivity, 1.25 comes from the vibration at 135 cm⁻¹ (kinetic energy 64% Ni and 28% F), 0.94 from that at 175 cm⁻¹ (56% F and 44% Ni) and 0.54 from that at 345 cm⁻¹ (59% F and 40% Al). The polar vibrations' mean frequency, weighted by what each adds and taken over inverse squares, is 189 cm⁻¹.", "The lowest optical vibration's kinetic energy is 100% F, and the highest one's 70% F and 30% Al.", "The lowest frequency is too near zero to tell whether the crystal would distort, since for such a vibration a real one under 20 cm⁻¹ can't be told from an imaginary one.", "The structure's symmetry forbids piezoelectricity.", "For comparison, the crystal was relaxed again and calculated wholly in PBEsol, with a U of 6.2 eV on Ni. Its volume there is 0.9% larger. Its gap on the k-mesh is then 4.96 eV. That gives a mean electronic permittivity of 2.24 and a static one of 7.22, with the lowest vibration at 29 cm⁻¹. That relaxation, and any run in PBEsol with phonons or Berry phases, count in this record's times, but not in its values."]}, "run_times": {"this_property": ["r²SCAN+U finite-difference Γ-point phonons with their ground state (14 atoms, 63 k-points, spin-polarised): 66 s on 16 vCPUs (AMD EPYC).", "r²SCAN+U single point with Berry-phase polarisation, 8 runs (14 atoms, 100 k-points, spin-polarised): 23 to 52 s each on 4 vCPUs (Intel Xeon), summing to 5.1 min.", "r²SCAN+U single point with Berry-phase polarisation, 7 runs (14 atoms, 100 k-points, spin-polarised): 14 to 22 s each on 16 vCPUs (Intel Xeon), summing to 1.9 min.", "HSE06 single point (14 atoms, 16 k-points, spin-polarised): 11 s on 16 vCPUs (Intel Xeon).", "HSE06 DFPT permittivity and Born charges with their ground state (14 atoms, 16 k-points, further k-points of its own for the field's response, spin-polarised): 3.0 min on 16 vCPUs (Intel Xeon).", "PBEsol+U single point (14 atoms, 63 k-points, spin-polarised): 11 s on 4 vCPUs (Intel Xeon).", "PBEsol+U single point (14 atoms, 243 k-points, spin-polarised): 8 s on 16 vCPUs (AMD EPYC).", "PBEsol+U relaxation (14 atoms, 63 k-points, spin-polarised, 5 steps): 11 s on 16 vCPUs (Intel Xeon).", "PBEsol+U single point with band energies, 2 runs (14 atoms, 243 k-points, spin-polarised): 15 s (bands at 108 k-points) and 17 s (bands at 15 k-points) on 16 vCPUs (Intel Xeon).", "PBEsol+U DFPT Γ-point phonons, permittivity and Born charges with their ground state (14 atoms, 60 k-points, further k-points of its own for the field's response, spin-polarised): 76 s on 16 vCPUs (Intel Xeon).", "Together these used 2.6 vCPU-hours."]}}